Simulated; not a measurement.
{"material": "amorphous Sb₅₉Te₂₃Se₁₈", "nominal_atomic_percent": {"Sb": 59.0, "Se": 18.0, "Te": 23.0}, "how_its_cells_were_made": "A learned potential (a NEP) cooled 6 melts of about 100 atoms (starting temperature 1200 K) at 0.7 to 6.3 K/ps, under 0.3 GPa, and another, PET-MAD, annealed them. VASP, in r²SCAN+rVV10 without spin, then relaxed each glass's atoms and volume at 0 K. The melts were cooled under a load, which was chosen to bring six trial glasses near their measured densities. So fast a quench leaves more disorder than a real glass has, and the composition may really crystallise or unmix.", "cells": 6, "density": {"method": "The volume that VASP's r²SCAN+rVV10 gave after the learned potential's quench.", "known_error": "It was about 4% under the measured density in 32 chalcogenide glasses and films.", "g_per_cm3": 5.86}, "thermal_conductivity": {"method": "Calculated by the harmonic theory of Allen and Feldman, in r²SCAN+rVV10 without spin, by our plane-wave PAW DFT code. That relaxed each cell's atoms again at its volume, to 0.003 eV/Å, and found its force constants by perturbation theory, at 300 eV and Γ. They were interpolated to 4×4×4 wavevectors, with the long-ranged forces of the Born charges. Those forces are left out in cells 1, 2 and 3, where the filled and empty levels at that k-point, which may be a defect's, lie within 0.5 eV, and the levels there are smeared by 0.05 eV. A mode's diffusivity sums its couplings to the others by the heat flux, and we gave that sum's delta function a Gaussian's standard deviation of 0.28 to 0.29 meV, which is four spacings of the lower half of the modes. The modes have Bose–Einstein statistics, and the structure is frozen at every temperature. Anharmonicity, the long free paths of sound waves, any electrons' heat and a film's interfaces are left out.", "known_error": "It usually reads low, and it failed its check on changes. For about 35 chalcogenide glasses and films at room temperature, it gave a median of about 0.75 of the measured value, and 0.6 to 1.15 for eight in ten. Most bulk selenides read about 0.7, as did Ge₂Sb₂Te₅, the best-measured film, while one laboratory's films and two Te-rich glasses mostly read high. It followed the changes among bulk Ge–Ga–Se glasses, but among like tellurides it did worse than assuming none. Other temperatures are unchecked, and many such glasses soften or crystallise below 600 K.", "numerical_tests": "In tests on about ten chalcogenide cells, another k-point moved the value at 300 K by up to 4%, and the recommended 500 eV by about 1% at most. Leaving out the Born charges' forces lowered it by 2 to 6%. VASP's force constants, with our own sum, gave 7% more in one cell. Twice the atoms moved GeSe₂'s by −1 ± 3%.", "cautions": ["Some of these results are doubtful; see the notes after them."], "at_300_k_w_per_m_k": 0.164, "its_standard_error_over_the_cells": 0.004, "by_cell_at_300_k_w_per_m_k": {"1": 0.181, "2": 0.152, "3": 0.161, "4": 0.163, "5": 0.159, "6": 0.166}, "thermal_diffusivity_at_300_k_mm2_per_s": 0.132, "by_temperature_w_per_m_k": {"100 K": 0.153, "150 K": 0.159, "200 K": 0.162, "250 K": 0.163, "300 K": 0.164, "400 K": 0.164, "500 K": 0.165, "600 K": 0.165}, "notes_on_the_results": {"cautions": ["In cells 1, 2 and 6, some interpolated modes away from Γ are imaginary, and are left out.", "In cell 6, halving or doubling the Gaussian changes the value at 300 K by 22%.", "In cell 6, halving or doubling the Gaussian changes the value at 100 K by 24%."]}}, "minimum_thermal_conductivity": {"method": "Cahill and Pohl's formula, for comparison, with the speeds of sound from Voigt's averages of VASP's r²SCAN+rVV10 elastic constants. For those a learned potential proposed how the ions follow a strain.", "known_error": "It reads high. For about 35 chalcogenides, the value at 300 K was a median 1.3 times the measured one, and 1.1 to 2.1 for eight in ten. Such cells' Young's moduli average about 14% under the measured ones, so the speeds are probably a little low.", "longitudinal_and_transverse_speeds_km_per_s": [2.36, 1.29], "at_300_k_w_per_m_k": 0.26, "at_high_temperature_w_per_m_k": 0.27}, "thermodynamics": {"method": "Our harmonic sums over the same r²SCAN+rVV10 modes of our DFT code, at constant volume.", "known_error": "They weren't checked against measurements. They leave out anharmonicity, expansion, the glass transition and the configurational entropy.", "heat_capacity_j_per_g_k": {"100 K": 0.178, "150 K": 0.197, "200 K": 0.205, "250 K": 0.209, "300 K": 0.211, "400 K": 0.213, "500 K": 0.214, "600 K": 0.215}, "vibrational_entropy_at_300_k_j_per_k_and_mole_of_atoms": 48.5, "zero_point_energy_mev_per_atom": 18.5}, "vibrations": {"method": "Our sums over the same harmonic r²SCAN+rVV10 modes and Allen–Feldman diffusivities of our DFT code, with the cells pooled. A participation ratio is 1 where all atoms share a mode's energy equally.", "known_error": "They weren't checked against measurements. In four cells of various glasses, VASP's wavenumbers agreed within about 5 cm⁻¹ (root mean square). So small a cell describes the lowest band poorly, and overstates a localised mode's participation ratio.", "columns": ["per cent of the modes", "their mean diffusivity in mm²/s", "per cent of the conductivity at 300 K", "their mean participation ratio at Γ", "per cent of the infrared intensity at Γ, by the Born charges of cells 4, 5 and 6"], "by_wavenumber_per_cm": {"0 to 20": [3.0, 0.564, 13.3, 0.41, 1.7], "20 to 40": [12.0, 0.291, 26.9, 0.51, 4.7], "40 to 60": [16.2, 0.2, 25.0, 0.52, 6.8], "60 to 80": [14.6, 0.142, 15.9, 0.46, 8.7], "80 to 100": [9.7, 0.091, 6.7, 0.34, 9.5], "100 to 120": [5.1, 0.047, 1.8, 0.15, 11.0], "120 to 140": [8.3, 0.046, 2.9, 0.19, 18.3], "140 to 160": [14.3, 0.044, 4.7, 0.25, 15.0], "160 to 180": [9.5, 0.031, 2.2, 0.18, 12.2], "180 to 200": [4.3, 0.016, 0.5, 0.07, 8.7], "200 to 220": [2.6, 0.007, 0.1, 0.05, 3.3], "220 to 240": [0.3, 0.001, 0.0, 0.03, 0.2]}}, "dielectric_response": {"method": "Perturbation theory in r²SCAN+rVV10 by our DFT code, on one shifted k-point, with the ions' part from the harmonic modes at Γ. One soft mode can dominate that part in a cell, so these are medians over cells 4, 5 and 6.", "known_error": "These weren't checked against measurements, and defect levels in a quenched cell's gap can inflate them. In 99 chalcogenide cells the electronic constant was a median 6% above that of a method in VASP, and the static one 9%. In cells 4, 5 and 6, the program warned that the k-points may be too few for this response.", "electronic_dielectric_constant": 23.1, "static_dielectric_constant": 54.7, "mean_born_charges_e": {"Sb": 1.79, "Se": -2.89, "Te": -2.47}}, "notes_on_the_results": {"remarks": ["3 of the 6 melts showed Bragg peaks at first, and ended amorphous only when cooled again, faster."]}, "run_times": ["r²SCAN+rVV10 relaxation, perturbation theory and Allen–Feldman sums in our DFT code, 3 runs (99 to 101 atoms): 1,042 to 3,093 s each on 16 vCPUs (AMD EPYC).", "r²SCAN+rVV10 relaxation, perturbation theory with a field and Allen–Feldman sums in our DFT code, 3 runs (99 to 101 atoms): 2,873 to 4,527 s each on 16 vCPUs (AMD EPYC)."]}